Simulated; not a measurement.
{"formula": "ScRhAs", "space_group": "P-62m", "property": "plasma frequency and Fermi velocity", "method": {"name": "r²SCAN", "program": "The DFT code and BoltzTraP2 26.3.1", "known_error": "In our tests on 28 metals, its plasma frequencies missed the measured ones by 13% in the median and were mostly too high, most of all in the magnets Fe and FeSn, at 1.7 and 2.6 times the measured."}, "notes": ["BoltzTraP2 interpolated the bands from 312 irreducible k-points. The sums over the Fermi surface are at 300 K, without spin–orbit coupling. The plasma frequency is Drude's, unscreened. All electrons are taken to have one mean free path λ, which isn't calculated. Correlations that make electrons heavier are left out."], "structure": {"cell": {"a": 6.595, "c": 3.902}, "sites": [["Sc", "3f", 0.4194, 0, 0], ["Rh", "3g", 0.7524, 0, 0.5], ["As", "1a", 0, 0, 0], ["As", "2d", "1/3", "2/3", 0.5]], "relaxed_in": "r²SCAN", "starting_structure": "a calculated one from the Open Quantum Materials Database"}, "values": {"plasma_frequency_eV": 2.89, "rms_fermi_velocity_1e5_m_per_s": 2.89, "resistivity_times_mean_free_path_1e-16_ohm_m2": 18.6, "lowest_plasma_frequency_eV": 2.22, "highest_plasma_frequency_eV": 3.9, "resistivity_times_mean_free_path_along_best_axis_1e-16_ohm_m2": 12.2, "resistivity_times_mean_free_path_along_worst_axis_1e-16_ohm_m2": 25.3}, "ground_state": {"method": "r²SCAN", "program": "dft", "energy_above_hull_meV_per_atom": 0, "magnetic_order": "none"}, "notes_on_the_results": {"notes": ["The plasma frequency is 2.22 eV in the ab plane and 3.90 along c, with a root mean square of 2.89. On their own k-mesh, these sums have 0.63 states per eV and atom at the Fermi level.", "The resistivity times λ is 25.3 × 10⁻¹⁶ Ω m² in the ab plane and 12.2 along c, with a harmonic mean of 18.6."]}, "run_times": {"this_property": ["r²SCAN single point with band energies, 2 runs (9 atoms, 360 k-points): 23 s (bands at 56 k-points) and 34 s (bands at 126 k-points) on 4 vCPUs (AMD EPYC).", "r²SCAN single point with band energies, 3 runs (9 atoms, 360 k-points): from 15 s (bands at 312 k-points) to 24 s (bands at 320 k-points) on 16 vCPUs (AMD EPYC), summing to 58 s.", "BoltzTraP2, band interpolation and Boltzmann transport, 3 runs (9 atoms): from 4 s (4 bands, 56 irreducible k-points) to 5 s (5 bands, 312 irreducible k-points) on 4 vCPUs (AMD EPYC), summing to 14 s.", "Together these used 20 vCPU-minutes."]}}